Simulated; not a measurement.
{"formula": "Rb2Bi2(SeO3)3F2", "space_group": "Cm", "property": "barrier to an ion's migration", "of": {"ion": "F", "charge": -1, "mechanism": "interstitial", "path": "the easiest"}, "method": {"name": "r²SCAN in a supercell, on paths from nudged elastic bands in the learned potential PET-MAD", "program": "The DFT code, with UPET 0.3.1 and ASE 3.30 for the paths", "known_error": "For insulators' own interstitials we have compared only four barriers with measurements, and plain r²SCAN was 0.2 to 0.4 eV too low for F in three fluorites, and 0.06 for Ag in AgBr."}, "notes": ["The barrier is the least energy, above the lowest form of one isolated interstitial, at which the hops that were found join into an endless path. The energy to make the interstitial, its binding to other defects, and zero-point motion are left out.", "The supercell has 72 atoms and repeats every 9.8 Å, with the crystal's lattice held. The interstitial is made by adding F⁻, against a uniform background charge, so no polaron goes with it.", "The potential's own figures and the hops' lengths come from structures that the learned potential PET-MAD relaxed and DFT didn't. The potential was trained on r²SCAN, and has no notion of charge.", "The search follows a limited number of forms and hops, and can miss a lower path.", "Fixed settings of the search for hops, unless a run says otherwise: BFGS relaxes the defect's forms to 0.015 eV/Å or for 150 steps, whichever comes first. Each hop is first relaxed halfway along, in up to 5 of the roomiest ways past the atoms in between. Only hops that may bear on a barrier, and a few more, get a band, by one of those ways. Another way gets one only if its middle lies below that band's top, so a lower way can be missed. A band starts with 5 to 9 images between its ends, and has springs of 1 eV/Å² and the improved tangent. FIRE moves it to 0.3 eV/Å or for 25 steps, and then, with its top image climbing and looser limits for the others, to 0.04 eV/Å or for 80 steps. A band that passes a resting place is split there. A top image that hasn't settled is then moved on its own, by BFGS. A hop is given up if its ends relax to other places, if over 0.12 eV/Å is left on its top image, or if an atom jumps over 2.2 Å between images. In a larger cell BFGS relaxes each form and saddle to 0.01 eV/Å or for 110 steps, with a saddle kept from moving along its unstable mode, or along its band if none is found. It counts as lost there if its fastest atom's distance to one of its 4 nearest neighbours changes by over 0.3 Å. Any band still running 120 minutes into the search is stopped, and so is any relaxation at 180 minutes.", "Fixed settings of the denser bands in PET-MAD: up to 12 hops that still have no saddle, and may decide the easiest path or the barrier that was asked for, get such bands from two starts, and keep the lower. Those have 7 to 35 images between their ends, whatever number the run has set, and springs of 5 eV/Å². FIRE moves them whole for up to 250 steps, and only then do their top images climb, by BFGS. They are given up 220 minutes into the search, and in this potential the search's other two limits on time are 180 minutes longer than usual.", "Fixed settings of DFT's correction of a hop: it takes up to 10 quasi-Newton steps, which start from the potential's force constants and move no atom over 0.2 Å. They end once the next is predicted to change the energy by under 0.02 eV, or 0.06 after the last that is allowed, and that change is added. A saddle whose first forces reach 0.15 eV/Å (rms) is also tested by a step off it, if any step is left.", "The values leave out spin–orbit coupling.", "The remaining notes are on the crystal's structure and ground state.", "With spin–orbit coupling a gap in r²SCAN is usually too narrow, so it needn't be nearer the real one than the gap without."], "caution": "Some of these results are doubtful; see the notes after them.", "structure": {"cell": {"a": 13.189, "b": 5.971, "c": 7.719, "beta": 92.91}, "sites": [["Rb", "2a", 0, 0, 0], ["Rb", "2a", 0.4246, 0, 0.3419], ["Bi", "2a", 0.1151, 0, 0.5226], ["Bi", "2a", 0.7115, 0, 0.1821], ["Se", "2a", 0.3088, 0, 0.8973], ["Se", "2a", 0.6117, 0, 0.7498], ["Se", "2a", 0.8432, 0, 0.5623], ["O", "2a", 0.1878, 0, 0.8135], ["O", "2a", 0.5843, 0, 0.9635], ["O", "2a", 0.9415, 0, 0.4246], ["O", "4b", 0.0378, 0.2849, 0.6683], ["O", "4b", 0.2723, 0.2842, 0.4775], ["O", "4b", 0.3092, 0.2237, 0.0357], ["F", "4b", 0.0973, 0.2522, 0.2669]], "relaxed_in": "r²SCAN", "starting_structure": "a measured one from the Crystallography Open Database"}, "values": {"barrier_eV": 0.3, "path_crosses_the_crystal": "along b", "hops_calculated_in_DFT": [{"between": "form C and form D", "length_Å": 1.17, "direction": "along ⟨011⟩", "saddle_above_the_lowest_form_eV": 0.21}, {"between": "form D and form D", "atoms_move_by_Å": [1.62, 1.62, 1.47], "saddle_above_the_lowest_form_eV": 0.3}], "energy_above_the_lowest_form_eV": {"form A": 0.0, "form B": 0.06, "form C": 0.17, "form D": 0.21}, "neighbours_of_the_ion_that_moves_farthest": {"at_the_limiting_saddle": "2 Bi at 2.23 to 2.51 Å and 1 Rb at 2.64 Å", "nearest_other_atom_there": "F at 2.51 Å", "nearest_Bi_there_had_they_not_moved": "2.27 to 2.52 Å", "nearest_Bi_when_it_is_on_its_lattice_site": "2 at 2.23 to 2.48 Å"}, "by_the_learned_potential_alone": {"barrier_without_size_correction_eV": 0.45, "energies_along_the_limiting_hop_without_size_correction_eV": [0.28, 0.33, 0.41, 0.45, 0.42, 0.34, 0.29], "limiting_hop_bows_by_Å": 0.0}}, "ground_state": {"method": "r²SCAN", "program": "dft", "energy_above_hull_meV_per_atom": 0, "magnetic_order": "none"}, "notes_on_the_results": {"notes": ["As the potential relaxes it in this supercell, without DFT, the interstitial can rest in several forms. Form A is at (0.80, 0.00, 0.93), with 1 Bi at 2.25 Å, 1 Rb at 2.70 Å, 3 O at 2.74 to 2.95 Å and 4 Se at 2.92 to 2.96 Å (2 atoms of O have moved up to 1.1 Å). Form B, which is 0.11 eV higher, is at (0.85, 0.18, 0.15), with 1 Bi at 2.18 Å, 4 O at 2.65 to 3.07 Å, 2 Rb at 2.66 Å and 1 Se at 2.75 Å (2 atoms of O have moved up to 1.6 Å). Form C, which is 0.23 eV higher, is at (0.71, 0.46, 0.22), with 1 Bi at 2.23 Å, 1 more Bi at 2.69 Å, 4 O at 2.65 to 3.00 Å, 2 Rb at 2.87 to 3.02 Å and 2 F at 2.39 to 2.65 Å. Form D, which is 0.27 eV higher, is a pair of F atoms 2.45 Å apart, in place of one on a site of F. Form E, which is 0.52 eV higher, is at (0.76, 0.36, 0.64), with 1 Bi at 2.23 Å, 2 Se at 2.50 to 2.78 Å and 4 O at 2.55 to 2.95 Å (1 atom of O has moved 1.0 Å). Form F, which is 0.59 eV higher, is at (0.71, 0.35, 0.73), with 1 Bi at 2.24 Å, 2 Se at 2.41 to 2.60 Å and 4 O at 2.62 to 2.86 Å (1 atom of O has moved 1.5 Å). Form G, which is 0.77 eV higher, is at (0.99, 0.20, 0.69), with 1 Bi at 2.16 Å, 1 Se at 2.53 Å, 3 O at 2.60 to 2.93 Å and 1 Rb at 2.72 Å (1 atom of O has moved 1.8 Å).", "The search found no way from form A onto the endless path that is as low as the path itself, whose forms lie about 0.2 eV or more above that one. That difference is part of the barrier, which therefore suits interstitials that have had time to settle among their forms. One that is already on the path moves more easily. For the lowest interstitial, 1 of the other forms and the other saddle, DFT's energy is that of a structure which the potential relaxed and DFT didn't, since DFT's forces on it were already small. As the potential relaxes it, form C has equivalent places 0.5 Å apart, which the search counts as one. No saddle was sought for the step between them, so if the path needs that step, the barrier may be higher.", "The barrier isn't corrected for the strain between the defect and its periodic copies, which is often worth 0.1 eV. The potential's correction, from a cell of 288 atoms (15.6 Å), wasn't applied, since its energies shift there against each other by up to 0.21 eV, which is more than strain would explain, so the cell's size may matter more than usual. The potential's own barrier is about the same in both cells, at 0.45 and 0.40 eV.", "On the potential's interstitial and saddle, r²SCAN found forces of 0.09 eV/Å (rms). Relaxing the saddle in r²SCAN moved atoms by up to 0.07 Å. That took 1 step for the saddle.", "Of 67 candidate hops, the potential has a finished band for 55. The search dropped 6 of the 67 beforehand, for lying over about 5 eV halfway or for sliding to another resting place. With no correction for the cell's size, it has the limiting hop's top at 0.45 eV. The lowest hops that this calculation left to the potential are one from form A to form B, of 2.08 Å, with its top at 0.37 eV; one from form E to form F, of 0.98 Å, at 0.59 eV; one from form B to form B, of 3.79 Å along b, at 0.62 eV by a path that bows 2.2 Å. Those with no finished band include one from form E to form G, of 3.16 Å, whose roughly relaxed middle lies at 0.95 eV.", "No barrier is given for all three directions, since one candidate hop's saddle wasn't reached or wasn't sought, and the learned potential's rough energy halfway along it, 0.41 eV in this supercell, leaves open that this hop gives a lower path, once 0.73 eV is allowed for that energy's error.", "In the supercell the potential has 0.45 eV for the saddle that limits its own easiest path, and on the same structures, with no atom moved, a second potential, PET-OMat, has 0.39 eV.", "The remaining notes are on the crystal's structure and ground state.", "Without spin–orbit coupling, a wide gap in r²SCAN of an oxide of Bi is typically within about 10% of the measured edge of absorption."]}, "run_times": {"this_property": ["The learned potential PET-MAD, relaxations and nudged elastic bands for an interstitial's hops, then single points of the smaller cell in PET-OMat (73 atoms, at least 55 paths, minima and saddles relaxed again with 289 atoms): 4.5 h on 16 vCPUs (AMD EPYC).", "The learned potential PET-MAD, finite-difference Hessian to precondition DFT's steps, 6 runs (73 atoms): 76 to 87 s each on 4 vCPUs (AMD EPYC), summing to 8.2 min.", "r²SCAN single point, 9 runs (73 atoms, 1 k-point, charged cell): 26 to 27 s each on 4 vCPUs (AMD EPYC), summing to 4.0 min.", "Together these used 72 vCPU-hours."]}}